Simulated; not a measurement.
{"material": "amorphous B₀.₉Zn₀.₁O₁.₄₅ on Si", "family": "amorphous insulators on silicon, germanium and other cubic channels", "design": {"channel": "Si", "host": "B", "guest": "Zn", "share": 0.1, "nitrogen": 0}, "what": "one periodic stack of amorphous B₀.₉Zn₀.₁O₁.₄₅ and Si(001), with two interfaces", "formula": "Zn6B54O103Si88", "method": "A stack is periodic, with two abrupt interfaces on Si(001), and has no native oxide, interlayer, hydrogen or fixed charge. The insulator has just enough extra anions to take the electrons of the faces' cut bonds. The insulator was melted and quenched between the faces by the learned potential PET-MAD, with every mass set to 25 u, under restraints that keep the channel whole, its back bonds free of anions, the anions apart and the film unpolarised. Then r²SCAN relaxed it for up to about eight steps at one k-point, with the channel's inner planes held, and lined up the two sides by the potentials at their atoms. The insulator's edges are medians over 6 cells of the glass alone, which PET-MAD quenched and r²SCAN relaxed. They are from PBE0 with 1/ε∞ of exact exchange, in one snapshot of PET-MAD's zero-point and 300 K vibrations. The channel's edges are HSE06's at r²SCAN's lattice, with the valence edge raised as spin–orbit coupling raises r²SCAN's. The code is our DFT code, but for the channel's lattice and spin–orbit shift and the glass's ε∞, which are VASP's.", "check_against_measurements": {"summary": "This method failed its check, against internal photoemission from one group on 12 channels and photoemission from seven groups on silicon. Between channels, a change in the insulator's conduction edge over the channel's valence edge was 0.68 eV off (root mean square), where 0.5 was allowed and predicting no change gives 0.70. A change of insulator was 0.69 eV off for electrons, against 0.64, and 0.87 for holes, against 0.92. Without silica, both were about twice as far off as predicting no change. Against internal photoemission, the conduction edges of insulators other than silica lay 0.5 eV too low on silicon, on average, and 0.5 eV too high on germanium. Barriers for holes were 0.7 eV too high on average, and Al₂O₃'s and HfO₂'s on silicon 0.9 to 2.3 eV too high. Nine of the alloy channels weren't compared, SiGe among them. The channel's gap, which the barrier for electrons subtracts, is unchecked, as are the density, the permittivity and the bonds.", "properties": {}}, "caveats": ["The potential feels no long-range field, and it sets where the ions near the interface end up, and so the interface's dipole. Melting eight pairs again in r²SCAN moved their mean barriers by up to 0.7 eV, and the standard errors leave that out.", "A stack has a gap if r²SCAN gives it over 0.3 eV at its one k-point. The others are averaged in, and the mean is unsound if they are the majority.", "By our own rule, a cell is partly crystallised if its cations' strongest Bragg peak is over half a perfect crystal's. Glassy ones have 0.15 to 0.4 of it, and some lie between.", "The hybrid's gaps of these glasses can miss those of real films by about 2 eV either way. Silica's is 9.9 eV against a measured 8.9 (Afanas'ev and Stesmans, 2000)."], "this_stack": {"electron_barrier_ev": 2.688, "hole_barrier_ev": 5.508, "r2scan_gap_at_one_k_point_ev": 1.166}, "mean_of_all_stacks": {"electron_barrier_ev": 3.129, "hole_barrier_ev": 5.066, "percent_with_a_gap": 90.0}, "partly_crystallised": false, "strongest_bragg_peak_of_the_cations": 0.131, "mean_atom_of_the_channel_faces": {"bonds_to_insulator_anions": 2.062, "bonds_to_insulator_cations": 0.0, "bonds_along_the_face": 0.0, "share_with_under_four_bonds": 0.0}, "largest_force_left_ev_angstrom": 0.834, "quench_ps": 13.8, "structure_from_learned_potential": {"lattice_angstrom": [[10.88, 0.0, 0.0], [0.0, 10.88, 0.0], [0.0, 0.0, 35.556]], "sites_fractional": [["Si", 0.0157, 0.013, 0.3828], ["Si", 0.2223, 0.2143, 0.3828], ["Si", 0.0106, 0.4901, 0.3872], ["Si", 0.2158, 0.7184, 0.38], ["Si", 0.5088, 0.9899, 0.3831], ["Si", 0.7847, 0.2836, 0.3838], ["Si", 0.5237, 0.5328, 0.3842], ["Si", 0.7379, 0.7284, 0.3818], ["Si", 0.1266, 0.368, 0.3455], ["Si", 0.3735, 0.1137, 0.3463], ["Si", 0.1201, 0.8716, 0.3438], ["Si", 0.3746, 0.6248, 0.3444], ["Si", 0.6253, 0.3771, 0.3478], ["Si", 0.8754, 0.1276, 0.3458], ["Si", 0.6295, 0.8693, 0.3433], ["Si", 0.882, 0.6152, 0.3466], ["Si", 0.9999, 0.2494, 0.3062], ["Si", 0.2488, 0.9959, 0.3062], ["Si", 0.9946, 0.7469, 0.3064], ["Si", 0.251, 0.4954, 0.3069], ["Si", 0.4982, 0.2491, 0.3089], ["Si", 0.7517, 0.0014, 0.3068], ["Si", 0.4984, 0.7498, 0.3058], ["Si", 0.7495, 0.4993, 0.3072], ["Si", 0.125, 0.125, 0.2677], ["Si", 0.375, 0.375, 0.2677], ["Si", 0.125, 0.625, 0.2677], ["Si", 0.375, 0.875, 0.2677], ["Si", 0.625, 0.125, 0.2677], ["Si", 0.875, 0.375, 0.2677], ["Si", 0.625, 0.625, 0.2677], ["Si", 0.875, 0.875, 0.2677], ["Si", 0.0, 0.0, 0.2295], ["Si", 0.25, 0.25, 0.2295], ["Si", 0.0, 0.5, 0.2295], ["Si", 0.25, 0.75, 0.2295], ["Si", 0.5, 0.0, 0.2295], ["Si", 0.75, 0.25, 0.2295], ["Si", 0.5, 0.5, 0.2295], ["Si", 0.75, 0.75, 0.2295], ["Si", 0.125, 0.375, 0.1912], ["Si", 0.375, 0.125, 0.1912], ["Si", 0.125, 0.875, 0.1912], ["Si", 0.375, 0.625, 0.1912], ["Si", 0.625, 0.375, 0.1912], ["Si", 0.875, 0.125, 0.1912], ["Si", 0.625, 0.875, 0.1912], ["Si", 0.875, 0.625, 0.1912], ["Si", 0.0, 0.25, 0.153], ["Si", 0.25, 0.0, 0.153], ["Si", 0.0, 0.75, 0.153], ["Si", 0.25, 0.5, 0.153], ["Si", 0.5, 0.25, 0.153], ["Si", 0.75, 0.0, 0.153], ["Si", 0.5, 0.75, 0.153], ["Si", 0.75, 0.5, 0.153], ["Si", 0.125, 0.125, 0.1147], ["Si", 0.375, 0.375, 0.1147], ["Si", 0.125, 0.625, 0.1147], ["Si", 0.375, 0.875, 0.1147], ["Si", 0.625, 0.125, 0.1147], ["Si", 0.875, 0.375, 0.1147], ["Si", 0.625, 0.625, 0.1147], ["Si", 0.875, 0.875, 0.1147], ["Si", 0.0003, 0.0003, 0.0763], ["Si", 0.2522, 0.2485, 0.0772], ["Si", 0.9993, 0.4981, 0.076], ["Si", 0.2492, 0.7507, 0.077], ["Si", 0.5008, 0.0022, 0.0762], ["Si", 0.7512, 0.2483, 0.0744], ["Si", 0.5021, 0.4969, 0.0777], ["Si", 0.7526, 0.7473, 0.078], ["Si", 0.1269, 0.372, 0.0393], ["Si", 0.3786, 0.129, 0.0376], ["Si", 0.128, 0.8753, 0.0382], ["Si", 0.3754, 0.6229, 0.0417], ["Si", 0.6228, 0.3757, 0.0372], ["Si", 0.8785, 0.1225, 0.0358], ["Si", 0.6292, 0.8736, 0.041], ["Si", 0.8733, 0.6229, 0.0384], ["Si", 0.033, 0.2257, 0.0005], ["Si", 0.2388, 0.0174, 0.001], ["Si", 0.9832, 0.7658, 0.0024], ["Si", 0.2657, 0.4866, 0.0037], ["Si", 0.4722, 0.281, 0.9988], ["Si", 0.7726, 0.9674, 0.0017], ["Si", 0.5155, 0.7336, 0.0061], ["Si", 0.7206, 0.5273, 0.001], ["O", 0.5507, 0.9561, 0.766], ["B", 0.9445, 0.8499, 0.6509], ["O", 0.9564, 0.9466, 0.4202], ["O", 0.4731, 0.0529, 0.5132], ["B", 0.6909, 0.2153, 0.8202], ["B", 0.6909, 0.7004, 0.8909], ["O", 0.4555, 0.3699, 0.9109], ["O", 0.5384, 0.1988, 0.6246], ["B", 0.0724, 0.172, 0.8819], ["Zn", 0.3322, 0.2889, 0.5678], ["O", 0.6381, 0.5056, 0.5752], ["O", 0.7133, 0.0631, 0.8983], ["O", 0.5108, 0.4683, 0.8527], ["O", 0.5204, 0.2283, 0.9582], ["B", 0.1518, 0.6084, 0.5981], ["O", 0.9529, 0.6213, 0.4665], ["O", 0.6043, 0.7903, 0.8955], ["B", 0.8939, 0.2795, 0.6366], ["O", 0.3481, 0.3296, 0.8526], ["O", 0.6835, 0.5156, 0.7071], ["O", 0.7176, 0.8906, 0.6086], ["O", 0.0437, 0.4568, 0.4333], ["B", 0.5596, 0.0864, 0.6447], ["B", 0.7437, 0.496, 0.9242], ["B", 0.4109, 0.1633, 0.6315], ["O", 0.0863, 0.0619, 0.864], ["B", 0.6492, 0.7977, 0.595], ["O", 0.4445, 0.8001, 0.9718], ["B", 0.3048, 0.8333, 0.5303], ["O", 0.0624, 0.868, 0.6562], ["O", 0.3409, 0.5549, 0.4787], ["B", 0.3154, 0.1322, 0.7144], ["O", 0.5301, 0.1783, 0.8928], ["Zn", 0.1245, 0.9458, 0.6988], ["Zn", 0.619, 0.3612, 0.6197], ["O", 0.6169, 0.6325, 0.9921], ["B", 0.1215, 0.6256, 0.9478], ["O", 0.8934, 0.7383, 0.6389], ["O", 0.6041, 0.0878, 0.4022], ["O", 0.7491, 0.2979, 0.8434], ["O", 0.0636, 0.4684, 0.4993], ["O", 0.4371, 0.0535, 0.6504], ["O", 0.2088, 0.1039, 0.6957], ["B", 0.328, 0.7179, 0.7696], ["O", 0.5445, 0.4855, 0.6545], ["B", 0.6518, 0.2233, 0.7462], ["O", 0.8867, 0.3876, 0.3906], ["O", 0.2822, 0.2781, 0.4202], ["O", 0.6357, 0.1178, 0.8378], ["O", 0.4033, 0.1394, 0.456], ["O", 0.2008, 0.5577, 0.9691], ["O", 0.7414, 0.2339, 0.4259], ["O", 0.9922, 0.2861, 0.9603], ["B", 0.3454, 0.6791, 0.4839], ["O", 0.2189, 0.4134, 0.667], ["O", 0.7029, 0.0009, 0.9622], ["B", 0.1302, 0.8245, 0.8325], ["O", 0.0797, 0.4737, 0.7161], ["O", 0.7998, 0.511, 0.8399], ["Zn", 0.1714, 0.2363, 0.6594], ["B", 0.3624, 0.2545, 0.4485], ["O", 0.0815, 0.7706, 0.8022], ["O", 0.7283, 0.6046, 0.6485], ["O", 0.2073, 0.407, 0.5507], ["O", 0.9313, 0.5647, 0.6758], ["O", 0.165, 0.2579, 0.8812], ["O", 0.3783, 0.0451, 0.7348], ["B", 0.9384, 0.7202, 0.49], ["B", 0.3493, 0.0524, 0.5251], ["O", 0.2173, 0.717, 0.7531], ["O", 0.0003, 0.2441, 0.6447], ["B", 0.9608, 0.4887, 0.705], ["O", 0.0391, 0.7054, 0.9641], ["O", 0.2893, 0.4529, 0.7295], ["O", 0.953, 0.7093, 0.5284], ["O", 0.457, 0.4962, 0.4238], ["B", 0.3683, 0.3548, 0.7346], ["B", 0.0203, 0.5167, 0.4644], ["O", 0.7978, 0.7932, 0.4194], ["O", 0.9641, 0.1927, 0.8998], ["O", 0.6888, 0.605, 0.916], ["B", 0.265, 0.2376, 0.8583], ["O", 0.8792, 0.867, 0.9899], ["B", 0.481, 0.7979, 0.8912], ["B", 0.7423, 0.0803, 0.9349], ["B", 0.7515, 0.4154, 0.7183], ["B", 0.4391, 0.392, 0.8725], ["O", 0.7037, 0.7182, 0.5697], ["O", 0.4547, 0.3571, 0.7615], ["O", 0.6297, 0.6331, 0.3966], ["O", 0.3115, 0.2255, 0.6225], ["O", 0.2797, 0.1277, 0.8403], ["O", 0.6957, 0.3048, 0.7205], ["O", 0.3031, 0.9648, 0.9626], ["B", 0.6478, 0.5364, 0.6706], ["O", 0.8568, 0.9434, 0.6576], ["O", 0.1344, 0.1191, 0.989], ["O", 0.9771, 0.6068, 0.8627], ["B", 0.1213, 0.7945, 0.7651], ["B", 0.9462, 0.6299, 0.5571], ["Zn", 0.4628, 0.44, 0.8044], ["O", 0.6903, 0.2329, 0.7827], ["O", 0.3539, 0.2527, 0.7116], ["B", 0.7716, 0.4074, 0.8596], ["B", 0.6539, 0.1472, 0.4324], ["O", 0.4165, 0.7237, 0.8668], ["O", 0.5082, 0.8166, 0.8144], ["O", 0.3665, 0.3842, 0.9898], ["B", 0.5094, 0.5184, 0.5753], ["O", 0.1148, 0.7793, 0.8683], ["O", 0.6653, 0.0383, 0.6552], ["B", 0.4996, 0.1039, 0.4797], ["O", 0.7873, 0.3172, 0.6291], ["B", 0.5025, 0.2588, 0.921], ["O", 0.1154, 0.6151, 0.3903], ["B", 0.3885, 0.8836, 0.9487], ["B", 0.4268, 0.7329, 0.829], ["B", 0.7278, 0.5967, 0.5703], ["O", 0.2497, 0.6007, 0.6158], ["O", 0.1244, 0.6133, 0.9102], ["O", 0.2092, 0.9249, 0.8287], ["O", 0.4252, 0.7558, 0.4646], ["O", 0.273, 0.7257, 0.5118], ["B", 0.8897, 0.8558, 0.4369], ["O", 0.875, 0.4237, 0.7248], ["B", 0.4955, 0.8514, 0.7774], ["B", 0.8557, 0.6129, 0.8553], ["O", 0.7741, 0.4078, 0.8988], ["B", 0.4001, 0.4703, 0.4565], ["O", 0.451, 0.6228, 0.5647], ["O", 0.8143, 0.1756, 0.9474], ["O", 0.1196, 0.1129, 0.3974], ["B", 0.3834, 0.8128, 0.4326], ["O", 0.7848, 0.7125, 0.8657], ["O", 0.4133, 0.8827, 0.9114], ["O", 0.0741, 0.8832, 0.7449], ["B", 0.5009, 0.0463, 0.7443], ["O", 0.5275, 0.7859, 0.6039], ["O", 0.8475, 0.5582, 0.5664], ["O", 0.0507, 0.6143, 0.5799], ["O", 0.3993, 0.3521, 0.4705], ["O", 0.6182, 0.1224, 0.4686], ["B", 0.0695, 0.6701, 0.88], ["O", 0.2712, 0.7754, 0.4195], ["O", 0.4485, 0.4167, 0.5887], ["O", 0.4221, 0.7845, 0.7538], ["B", 0.6277, 0.1194, 0.8764], ["B", 0.1437, 0.436, 0.5233], ["O", 0.4522, 0.9011, 0.416], ["O", 0.7677, 0.4692, 0.9613], ["B", 0.1924, 0.0367, 0.8441], ["Zn", 0.3621, 0.4704, 0.6397], ["O", 0.283, 0.9455, 0.5164], ["B", 0.8509, 0.6358, 0.6558], ["O", 0.35, 0.6654, 0.8055], ["B", 0.1951, 0.4498, 0.7033], ["O", 0.2983, 0.146, 0.5425], ["O", 0.3611, 0.8233, 0.565], ["B", 0.7472, 0.9539, 0.6405], ["B", 0.4449, 0.7416, 0.5778], ["O", 0.914, 0.8309, 0.4745], ["B", 0.9229, 0.2227, 0.9343], ["O", 0.5763, 0.1364, 0.7318]]}, "structure_after_r2scan": {"lattice_angstrom": [[10.88, 0.0, 0.0], [0.0, 10.88, 0.0], [0.0, 0.0, 35.556]], "sites_fractional": [["Si", 0.0128, 0.0174, 0.3797], ["Si", 0.22, 0.2145, 0.3798], ["Si", 0.0077, 0.4914, 0.3849], ["Si", 0.2122, 0.7215, 0.3776], ["Si", 0.5053, 0.9867, 0.3822], ["Si", 0.7825, 0.2859, 0.3821], ["Si", 0.5165, 0.5366, 0.3847], ["Si", 0.7326, 0.7289, 0.3813], ["Si", 0.1253, 0.3691, 0.3443], ["Si", 0.3727, 0.1121, 0.3457], ["Si", 0.117, 0.874, 0.3424], ["Si", 0.3721, 0.6268, 0.3439], ["Si", 0.6197, 0.3789, 0.3486], ["Si", 0.872, 0.1307, 0.3444], ["Si", 0.6276, 0.8691, 0.3429], ["Si", 0.8773, 0.6174, 0.3466], ["Si", 0.9995, 0.2496, 0.3052], ["Si", 0.2481, 0.9956, 0.3054], ["Si", 0.9925, 0.746, 0.3059], ["Si", 0.2506, 0.4955, 0.3062], ["Si", 0.498, 0.2487, 0.3085], ["Si", 0.7506, 0.001, 0.3062], ["Si", 0.4981, 0.7492, 0.3052], ["Si", 0.7469, 0.4992, 0.3072], ["Si", 0.125, 0.125, 0.2677], ["Si", 0.375, 0.375, 0.2677], ["Si", 0.125, 0.625, 0.2677], ["Si", 0.375, 0.875, 0.2677], ["Si", 0.625, 0.125, 0.2677], ["Si", 0.875, 0.375, 0.2677], ["Si", 0.625, 0.625, 0.2677], ["Si", 0.875, 0.875, 0.2677], ["Si", 0.0, 0.0, 0.2295], ["Si", 0.25, 0.25, 0.2295], ["Si", 0.0, 0.5, 0.2295], ["Si", 0.25, 0.75, 0.2295], ["Si", 0.5, 0.0, 0.2295], ["Si", 0.75, 0.25, 0.2295], ["Si", 0.5, 0.5, 0.2295], ["Si", 0.75, 0.75, 0.2295], ["Si", 0.125, 0.375, 0.1912], ["Si", 0.375, 0.125, 0.1912], ["Si", 0.125, 0.875, 0.1912], ["Si", 0.375, 0.625, 0.1912], ["Si", 0.625, 0.375, 0.1912], ["Si", 0.875, 0.125, 0.1912], ["Si", 0.625, 0.875, 0.1912], ["Si", 0.875, 0.625, 0.1912], ["Si", 0.0, 0.25, 0.153], ["Si", 0.25, 0.0, 0.153], ["Si", 0.0, 0.75, 0.153], ["Si", 0.25, 0.5, 0.153], ["Si", 0.5, 0.25, 0.153], ["Si", 0.75, 0.0, 0.153], ["Si", 0.5, 0.75, 0.153], ["Si", 0.75, 0.5, 0.153], ["Si", 0.125, 0.125, 0.1147], ["Si", 0.375, 0.375, 0.1147], ["Si", 0.125, 0.625, 0.1147], ["Si", 0.375, 0.875, 0.1147], ["Si", 0.625, 0.125, 0.1147], ["Si", 0.875, 0.375, 0.1147], ["Si", 0.625, 0.625, 0.1147], ["Si", 0.875, 0.875, 0.1147], ["Si", 1.0, 0.0003, 0.0769], ["Si", 0.2516, 0.2498, 0.0764], ["Si", 0.9977, 0.4988, 0.0756], ["Si", 0.2485, 0.7514, 0.0769], ["Si", 0.4994, 0.0032, 0.076], ["Si", 0.7494, 0.2499, 0.0744], ["Si", 0.5004, 0.4983, 0.0769], ["Si", 0.7523, 0.7452, 0.0777], ["Si", 0.1241, 0.3733, 0.0383], ["Si", 0.3771, 0.1288, 0.0361], ["Si", 0.1247, 0.8751, 0.0384], ["Si", 0.3724, 0.6247, 0.0404], ["Si", 0.6207, 0.3757, 0.0355], ["Si", 0.8771, 0.1218, 0.0369], ["Si", 0.6261, 0.8711, 0.0417], ["Si", 0.8702, 0.6204, 0.0365], ["Si", 0.0292, 0.2231, 0.0009], ["Si", 0.2326, 0.0176, 0.0011], ["Si", 0.98, 0.7671, 0.0022], ["Si", 0.2617, 0.4892, 0.0023], ["Si", 0.4674, 0.2839, 0.9972], ["Si", 0.7726, 0.9651, 0.0041], ["Si", 0.5136, 0.7353, 0.0049], ["Si", 0.715, 0.5273, 0.9982], ["O", 0.5328, 0.9737, 0.7525], ["B", 0.9207, 0.8765, 0.6512], ["O", 0.9492, 0.9514, 0.4163], ["O", 0.4702, 0.0642, 0.5129], ["B", 0.6773, 0.235, 0.8179], ["B", 0.6699, 0.7104, 0.8914], ["O", 0.429, 0.3912, 0.9116], ["O", 0.5377, 0.2069, 0.612], ["B", 0.0343, 0.2049, 0.8821], ["Zn", 0.3609, 0.3267, 0.5514], ["O", 0.6889, 0.532, 0.5624], ["O", 0.6758, 0.0718, 0.9055], ["O", 0.4852, 0.4948, 0.854], ["O", 0.5136, 0.2416, 0.9545], ["B", 0.207, 0.6032, 0.5855], ["O", 0.9651, 0.6353, 0.4623], ["O", 0.5777, 0.7945, 0.891], ["B", 0.9052, 0.2981, 0.6234], ["O", 0.3048, 0.3796, 0.8559], ["O", 0.6714, 0.4793, 0.6977], ["O", 0.7315, 0.9253, 0.5953], ["O", 0.0441, 0.4608, 0.4311], ["B", 0.5403, 0.0983, 0.6349], ["B", 0.7146, 0.4988, 0.9205], ["B", 0.4113, 0.2051, 0.6245], ["O", 0.0591, 0.095, 0.8648], ["B", 0.69, 0.8131, 0.5845], ["O", 0.4473, 0.8011, 0.9692], ["B", 0.32, 0.8469, 0.5316], ["O", 0.0376, 0.882, 0.6597], ["O", 0.3086, 0.557, 0.4807], ["B", 0.29, 0.1638, 0.7112], ["O", 0.5331, 0.226, 0.8873], ["Zn", 0.1112, 0.9753, 0.6973], ["Zn", 0.6328, 0.3627, 0.6021], ["O", 0.6138, 0.6349, 0.9895], ["B", 0.126, 0.6356, 0.9469], ["O", 0.8538, 0.7694, 0.6417], ["O", 0.6, 0.0858, 0.4012], ["O", 0.7166, 0.3506, 0.8269], ["O", 0.0971, 0.4985, 0.4945], ["O", 0.416, 0.0944, 0.6444], ["O", 0.1898, 0.1364, 0.6891], ["B", 0.3253, 0.7258, 0.7599], ["O", 0.554, 0.4773, 0.6407], ["B", 0.6398, 0.2243, 0.7446], ["O", 0.8845, 0.3887, 0.3898], ["O", 0.2777, 0.2812, 0.4178], ["O", 0.6694, 0.142, 0.8434], ["O", 0.3988, 0.1463, 0.4553], ["O", 0.2022, 0.5577, 0.9658], ["O", 0.7376, 0.2339, 0.4241], ["O", 0.9796, 0.2837, 0.9613], ["B", 0.3329, 0.6877, 0.4856], ["O", 0.2162, 0.456, 0.6643], ["O", 0.6932, 0.0049, 0.967], ["B", 0.1297, 0.859, 0.8328], ["O", 0.0775, 0.4999, 0.714], ["O", 0.8, 0.5393, 0.8422], ["Zn", 0.1736, 0.2786, 0.6548], ["B", 0.3515, 0.2573, 0.447], ["O", 0.0999, 0.7964, 0.8013], ["O", 0.7395, 0.5909, 0.644], ["O", 0.2502, 0.4562, 0.5402], ["O", 0.9317, 0.611, 0.6792], ["O", 0.1175, 0.2999, 0.88], ["O", 0.3547, 0.0719, 0.7285], ["B", 0.9594, 0.7352, 0.4856], ["B", 0.353, 0.0679, 0.5291], ["O", 0.2103, 0.7397, 0.7472], ["O", 0.0173, 0.2839, 0.6298], ["B", 0.962, 0.5093, 0.6994], ["O", 0.0396, 0.7076, 0.9641], ["O", 0.2909, 0.4951, 0.7262], ["O", 0.0016, 0.7293, 0.5223], ["O", 0.442, 0.5125, 0.4264], ["B", 0.3491, 0.386, 0.7363], ["B", 0.0357, 0.5312, 0.4611], ["O", 0.7926, 0.7956, 0.4187], ["O", 0.9247, 0.2164, 0.8999], ["O", 0.6589, 0.6082, 0.9131], ["B", 0.2257, 0.2836, 0.8607], ["O", 0.8774, 0.8685, 0.9883], ["B", 0.4546, 0.8021, 0.8866], ["B", 0.7173, 0.0917, 0.9407], ["B", 0.7591, 0.3972, 0.7102], ["B", 0.41, 0.4237, 0.8743], ["O", 0.7631, 0.7432, 0.5614], ["O", 0.424, 0.3789, 0.7655], ["O", 0.6239, 0.6346, 0.3972], ["O", 0.3289, 0.2932, 0.6207], ["O", 0.2525, 0.1723, 0.8443], ["O", 0.725, 0.2904, 0.7255], ["O", 0.2936, 0.9583, 0.963], ["B", 0.6533, 0.518, 0.6615], ["O", 0.8426, 0.9799, 0.6504], ["O", 0.1305, 0.1194, 0.9869], ["O", 0.974, 0.6398, 0.8656], ["B", 0.1275, 0.8248, 0.7639], ["B", 0.9981, 0.6468, 0.5501], ["Zn", 0.4234, 0.4798, 0.8061], ["O", 0.6467, 0.2057, 0.782], ["O", 0.3194, 0.2863, 0.7131], ["B", 0.746, 0.4337, 0.8544], ["B", 0.6506, 0.1477, 0.4306], ["O", 0.3979, 0.7446, 0.8564], ["O", 0.4841, 0.847, 0.8039], ["O", 0.3618, 0.3868, 0.9882], ["B", 0.5621, 0.5296, 0.5571], ["O", 0.1122, 0.8109, 0.8678], ["O", 0.6345, 0.032, 0.6455], ["B", 0.4958, 0.1108, 0.4786], ["O", 0.7925, 0.3117, 0.6169], ["B", 0.4924, 0.2859, 0.919], ["O", 0.1134, 0.6174, 0.388], ["B", 0.3758, 0.8769, 0.9481], ["B", 0.4161, 0.7537, 0.8195], ["B", 0.7801, 0.6195, 0.5609], ["O", 0.3049, 0.5943, 0.6036], ["O", 0.1366, 0.6436, 0.9089], ["O", 0.193, 0.969, 0.8294], ["O", 0.4148, 0.749, 0.464], ["O", 0.2725, 0.7411, 0.5143], ["B", 0.8855, 0.8619, 0.4342], ["O", 0.8833, 0.4152, 0.707], ["B", 0.4808, 0.8695, 0.7659], ["B", 0.8515, 0.6389, 0.8602], ["O", 0.7313, 0.4123, 0.8925], ["B", 0.3812, 0.4742, 0.4562], ["O", 0.4953, 0.6319, 0.5476], ["O", 0.7878, 0.1912, 0.9509], ["O", 0.1178, 0.1147, 0.3953], ["B", 0.3787, 0.811, 0.4313], ["O", 0.7774, 0.7328, 0.8723], ["O", 0.3801, 0.8681, 0.9098], ["O", 0.0839, 0.9208, 0.7459], ["B", 0.4791, 0.0714, 0.7355], ["O", 0.5751, 0.7721, 0.5942], ["O", 0.8984, 0.5765, 0.5591], ["O", 0.1001, 0.6344, 0.5739], ["O", 0.3778, 0.3578, 0.4706], ["O", 0.6135, 0.1249, 0.467], ["B", 0.0716, 0.7004, 0.8809], ["O", 0.2667, 0.7778, 0.4178], ["O", 0.5129, 0.4163, 0.5631], ["O", 0.4194, 0.79, 0.7425], ["B", 0.6281, 0.1479, 0.8794], ["B", 0.2115, 0.4933, 0.5074], ["O", 0.4524, 0.8983, 0.4166], ["O", 0.7511, 0.4711, 0.9563], ["B", 0.169, 0.0771, 0.8464], ["Zn", 0.3747, 0.4726, 0.6395], ["O", 0.282, 0.9611, 0.5239], ["B", 0.8427, 0.6551, 0.656], ["O", 0.3554, 0.6704, 0.7951], ["B", 0.194, 0.4876, 0.7008], ["O", 0.3123, 0.1647, 0.5479], ["O", 0.4076, 0.8303, 0.5588], ["B", 0.7379, 0.9781, 0.6302], ["B", 0.4912, 0.7416, 0.5669], ["O", 0.9164, 0.842, 0.4718], ["B", 0.8964, 0.2338, 0.9369], ["O", 0.5506, 0.1672, 0.7236]]}, "definitions": "The barrier for holes is the channel's valence edge less the insulator's, and that for electrons is the insulator's conduction edge less the channel's. By our own rule, the glass's valence edge passes over one filled level for every 20 anions, which in oxides usually puts it 0.2 to 0.7 eV under the highest, and with nitrogen can put it further. Its conduction edge passes over up to as many empty levels that are spread over fewer than ten atoms.", "run_times": ["r²SCAN and HSE06 on the channel's crystal in our DFT code (8 atoms): 26 s on 16 vCPUs (Intel Xeon).", "melt, quench and vibrations of the glass with PET-MAD, 6 runs (130 atoms): 3,396 to 3,554 s each on 4 vCPUs (AMD EPYC).", "r²SCAN relaxation of the glass in our DFT code, 6 runs (130 atoms): 286 to 789 s each on 16 vCPUs (AMD EPYC).", "levels of the glass in our DFT code, once with HSE06 and twice with dielectric-dependent PBE0, 6 runs (130 atoms): 367 to 779 s each on 16 vCPUs (AMD EPYC, Intel Xeon).", "melt and quench of the insulator on the channel with PET-MAD, 10 runs (251 atoms): 706 to 3,174 s each on 16 vCPUs (AMD EPYC, Intel Xeon).", "r²SCAN relaxation of the stack in our DFT code, 10 runs (251 atoms): 131 to 275 s each on 16 vCPUs (AMD EPYC, Intel Xeon)."]}